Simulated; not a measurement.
{"step": "BCl3* → BCl2* + Cl*", "face": "Co(0001)", "about": "Part of a network of reactions for the thermal atomic layer deposition of Co on itself. The slab was cut from the crystal at rev-vdW-DF2's lattice (a = 2.478, c = 4.003 Å), and is 6.0 Å thick, with its lowest 50% of atoms held. It's a magnet in rev-vdW-DF2, with up to 1.7 μB on an atom, and the learned potentials that proposed its structures take no spin. In rev-vdW-DF2's tests of this slab with Cl, CO and an adatom, a finer k-mesh than the energies' moved an energy of adsorption by up to 0.02 eV (1.2%), a wider cell (where the site was the same) by 0.01 eV (0.7%), and more held layers by 0.02 eV (0.9%), where the percentages are of those energies' mean size. r²SCAN+rVV10 makes the clean slab a stronger magnet than rev-vdW-DF2 does (1.80 μB an atom against 1.67), and can stand apart on it: counted from CH₄ and H₂, it puts a C atom 0.67 eV higher, against at most 0.13 on the pure metals without spin.", "method": "Plane-wave PAW DFT in our DFT code. rev-vdW-DF2 made the structures and vibrations, from starts that learned potentials proposed, and r²SCAN+rVV10, optB88-vdW and RPBE are single points on those structures. optB88-vdW is close kin to rev-vdW-DF2, so their agreement shows little, and RPBE has no dispersion, so it binds large fragments too weakly. A star marks what is adsorbed. Each fragment is alone in its cell on a clean face, where a film that grows is crowded and rough. Energies are electronic, with no zero-point energy unless they say so. The slab is Co64, with its lowest 32 atoms held, in a cell of 0.85 nm² by 22.5 Å, with a dipole correction. Its k-mesh is 2×2 shifted for structures and 3×3 shifted for energies, which are extrapolated from a Gaussian smearing of 0.2 eV. Each energy had a search for lower electronic states. rev-vdW-DF2's also tested for a magnet, and the other methods have spin only where it found one. Wavenumbers are with the slab held still, so by the reduced mass the stretch of a bond to one of its atoms is too low, by up to about half where that atom is much the lighter. Reactants and products are each at their lowest found, and apart, from runs that aren't among those timed here. Free molecules and solids were relaxed in rev-vdW-DF2 too, in cells and meshes of their own, and each method has one cutoff for them and the slab. Atoms count as bonded within 1.22 times the sum of their covalent radii plus 0.1 Å, and hollows of different stacking aren't told apart.", "search": "The learned potential PET-MAD began 18 scans and 40 guesses with the bonds half made, and refined the lowest, which it also tried at 24 other places. Another learned potential climbed from 32 copies of the lowest tops. DFT tried 3 of the lowest paths, and a lower one may exist. Moves between sites and conformers are taken to be faster than the step. One calculator jumped between all these structures, which is the likely cause of any warning on its trajectory's energy.", "known_errors": ["Against 15 barriers of small molecules on Ru, Rh, Ir and NiAl, derived from measurements (three are those of functionals that match molecular beams, one of them RPBE), the mean absolute error was 0.41 eV (46% of the mean size) in rev-vdW-DF2, 0.50 (55%) in r²SCAN+rVV10, 0.35 (39%) in optB88-vdW and 0.16 (18%) in RPBE. On average rev-vdW-DF2 put the 7 from the gas 0.56 eV (77%) too low, the 5 splittings on the surface 0.29 eV (31%) too low and the 3 recombinations 0.28 eV (22%) too high. In rev-vdW-DF2, 29 differences between them of over 0.2 eV (0.87 on average) were 58% off, and 86% had the right sign. So rev-vdW-DF2 missed our pass mark (0.2 eV and 25%, with differences under 50% off and 85% right in sign). RPBE met it. Trends between faces are barely tested. No measured case had a halogen, a precursor or a large ligand, or was on Mo or a silicide.", "A random 162 steps were searched again on PET-MAD alone, about three times as hard and from another seed. In rev-vdW-DF2 its top was over 0.1 eV lower (about 14% of a typical barrier) in 24, and that much higher in 11. Only 10 of the lower ones were converged saddles that lead to the products, and those were at most 0.5 eV lower.", "As a test of the program alone, VASP made r²SCAN+rVV10 single points on the same structures for 1099 steps of smaller fragments without spin. Its barriers differed from our DFT code's by a mean 0.004 eV (0.6% of their mean size), and by at most 0.03."], "outcome": "The top is a saddle that was converged on DFT's forces, with a negative curvature along its mode. DFT relaxations from its two sides gave the structures before and after it. Those could stop at 0.05 eV/Å, so either may be a shelf and no true minimum.", "top_above_the_reactants_eV": {"rev-vdW-DF2": 0.05, "r²SCAN+rVV10": 0.03, "optB88-vdW": 0.05, "RPBE": 0.08, "range": "0.05 eV, of values near zero (0.02 eV without RPBE)"}, "top_above_the_free_molecule_eV": {"rev-vdW-DF2": -1.24, "r²SCAN+rVV10": -1.47, "optB88-vdW": -1.17, "RPBE": 0.14, "range": "1.61 eV, 160% of their mean size (0.30 eV without RPBE)", "signs": "differ, but only by RPBE's"}, "reaction_energy_eV": {"rev-vdW-DF2": -0.55, "r²SCAN+rVV10": -0.62, "optB88-vdW": -0.55, "RPBE": -0.53, "range": "0.09 eV, 16% of their mean size (0.07 eV without RPBE)", "signs": "agree"}, "rates": {"about": "By transition-state theory, at kT/h over the highest in free energy of the top and the two sides, with no tunnelling, diffusion or count of equivalent paths. Where two fragments meet, a constant is per site, and is to be multiplied by both coverages. The adsorbate's atoms vibrate harmonically on a rigid slab, with imaginary modes and those under 50 cm⁻¹ raised to that, which understates the entropy of what is loosely bound.", "°C": [200, 300, 400], "forward": {"rev-vdW-DF2_zero_point_change_to_the_top_eV": -0.02, "rev-vdW-DF2_prefactor_over_the_top_at_300_°C_per_s": "3.4e+12", "log10_rate_constant_per_s": {"rev-vdW-DF2": [12.1, 12.2, 12.3], "r²SCAN+rVV10": [12.3, 12.4, 12.4], "optB88-vdW": [12.1, 12.2, 12.3], "RPBE": [11.8, 11.9, 12.1], "range": [0.5, 0.5, 0.3], "range_without_RPBE": [0.2, 0.2, 0.1]}}, "backward": {"rev-vdW-DF2_zero_point_change_to_the_top_eV": -0.01, "rev-vdW-DF2_prefactor_over_the_top_at_300_°C_per_s": "2.3e+12", "log10_rate_constant_per_s": {"rev-vdW-DF2": [6.0, 7.1, 7.9], "r²SCAN+rVV10": [5.5, 6.7, 7.5], "optB88-vdW": [6.0, 7.1, 7.9], "RPBE": [5.9, 7.1, 7.9], "range": [0.5, 0.4, 0.4], "range_without_RPBE": [0.5, 0.4, 0.4]}}, "from_the_gas": {"about": "Of an ideal gas that is trapped at every collision, and then either leaves or takes this step, on 15 sites a nm².", "collisions_per_site_and_s_at_10_Pa": [7500.0, 6800.0, 6300.0], "log10_chance_per_collision": {"rev-vdW-DF2": [0.0, 0.0, 0.0], "r²SCAN+rVV10": [0.0, 0.0, 0.0], "optB88-vdW": [0.0, 0.0, 0.0], "RPBE": [-5.4, -5.0, -4.7], "range": [5.4, 5.0, 4.7], "range_without_RPBE": [0.0, 0.0, 0.0]}}}, "in_rev-vdW-DF2": {"apart": {"BCl3*": "Cl to 1 Co (×3); B to 3 Co", "Cl*": "Cl to 3 Co", "BCl2*": "Cl to 1 Co (×2); B to 3 Co"}, "along_the_path": {"before": {"eV_against_the_top_on_the_structures_mesh": -0.04, "parting_Cl1–B2_Å": 1.91, "bonded": "Cl to 1 Co (×3); B to 3 Co"}, "top": {"eV_against_the_top_on_the_structures_mesh": 0.0, "parting_Cl1–B2_Å": 2.1, "bonded": "Cl to 1 Co (×3); B to 3 Co"}, "after": {"eV_against_the_top_on_the_structures_mesh": -0.59, "parting_Cl1–B2_Å": 3.04, "bonded": "Cl to 3 Co; B to 3 Co; Cl to 1 Co (×2)"}}, "at_the_top": {"bonds_to_the_slab_Å": {"Cl1–Co(s)": [2.31], "B2–Co(s)": [2.06, 2.22, 2.24], "Cl3–Co(s)": [2.43], "Cl4–Co(s)": [2.42]}, "own_bonds_Å": {"Cl1–B2": 2.1, "B2–Cl3": 1.87, "B2–Cl4": 1.87}, "bader_charge_e": -0.68, "bader_charges_e": {"Cl1": -0.48, "B2": 1.01, "Cl3": -0.6, "Cl4": -0.6}, "work_function_eV": {"clean": 5.21, "with_it": 5.0}, "d_band_centre_of_the_bonded_atoms_when_clean_eV": -1.39, "moment_of_the_cell_μB": {"clean": 106.89, "with_it": 106.13}, "largest_move_of_a_slab_atom_Å": 0.08, "wavenumbers_cm-1": "128i 42 50 101 143 163 177 205 255 327 574 606", "structure_Å": "Cl1 0.00 0.00 2.23; B2 -0.02 2.03 1.68; Cl3 -1.55 2.74 2.49; Cl4 1.50 2.76 2.47; Co(s) -0.04 0.76 0.05; Co(s) 1.22 2.92 0.08; Co(s) -1.31 2.92 0.08"}}, "notes": ["No barrier was sought between the gas and its adsorbed state."], "run_times": ["a search for a fragment's poses with the learned potential PET-MAD (68 atoms): 396 s on 16 vCPUs (AMD EPYC).", "a search for a step's saddles with the learned potential PET-MAD (68 atoms): 289 s on 16 vCPUs (AMD EPYC).", "rev-vdW-DF2 search for a saddle and its ends in our DFT code, with the learned potential PET-MAD choosing the steps, 2 runs (68 atoms): 657 to 834 s each on 16 vCPUs (AMD EPYC, Intel Xeon).", "rev-vdW-DF2 relaxation of a slab in our DFT code (64 atoms): 82 s on 16 vCPUs (Intel Xeon).", "rev-vdW-DF2 single point on a slab in our DFT code, with a search for lower electronic states, 3 runs (64 to 68 atoms): 138 to 294 s each on 16 vCPUs (Intel Xeon).", "r²SCAN+rVV10 single point on a slab in our DFT code, with a search for lower electronic states, 2 runs (64 to 68 atoms): 241 to 335 s each on 16 vCPUs (AMD EPYC).", "optB88-vdW single point on a slab in our DFT code, with a search for lower electronic states, 2 runs (64 to 68 atoms): 238 to 277 s each on 16 vCPUs (Intel Xeon).", "RPBE single point on a slab in our DFT code, with a search for lower electronic states, 2 runs (64 to 68 atoms): 124 to 189 s each on 16 vCPUs (AMD EPYC, Intel Xeon).", "searches for saddles and their ends with a learned potential, and not DFT (68 atoms): 13 s on one shared H100.", "rev-vdW-DF2 force constants of an adsorbate by finite differences in our DFT code (68 atoms): 505 s on 16 vCPUs (AMD EPYC)."]}